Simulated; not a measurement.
{"formula": "La2Pt3InAl4", "space_group": "P-4m2", "property": "plasma frequency and Fermi velocity", "method": {"name": "r²SCAN", "program": "The DFT code and BoltzTraP2 26.3.1", "known_error": "In our tests on 28 metals, its plasma frequencies missed the measured ones by 13% in the median and were mostly too high, most of all in the magnets Fe and FeSn, at 1.7 and 2.6 times the measured."}, "notes": ["BoltzTraP2 interpolated the bands from 1650 irreducible k-points. The sums over the Fermi surface are at 300 K, without spin–orbit coupling. The plasma frequency is Drude's, unscreened. All electrons are taken to have one mean free path λ, which isn't calculated. Correlations that make electrons heavier are left out."], "structure": {"cell": {"a": 4.362, "c": 10.708}, "sites": [["La", "2g", 0, 0.5, 0.2577], ["Pt", "1a", 0, 0, 0], ["Pt", "2g", 0, 0.5, 0.6235], ["In", "1b", 0.5, 0.5, 0], ["Al", "1c", 0.5, 0.5, 0.5], ["Al", "1d", 0, 0, 0.5], ["Al", "2g", 0, 0.5, 0.8547]], "relaxed_in": "r²SCAN", "starting_structure": "a calculated one from the Alexandria database"}, "values": {"plasma_frequency_eV": 4.11, "rms_fermi_velocity_1e5_m_per_s": 4.84, "resistivity_times_mean_free_path_1e-16_ohm_m2": 15.1, "lowest_plasma_frequency_eV": 2.55, "highest_plasma_frequency_eV": 4.7, "resistivity_times_mean_free_path_along_best_axis_1e-16_ohm_m2": 11.5, "resistivity_times_mean_free_path_along_worst_axis_1e-16_ohm_m2": 39.1}, "ground_state": {"method": "r²SCAN", "program": "dft", "energy_above_hull_meV_per_atom": 49, "magnetic_order": "none"}, "notes_on_the_results": {"notes": ["The plasma frequency is 4.70 eV in the ab plane and 2.55 along c, with a root mean square of 4.11. On their own k-mesh, these sums have 0.56 states per eV and atom at the Fermi level.", "The resistivity times λ is 11.5 × 10⁻¹⁶ Ω m² in the ab plane and 39.1 along c, with a harmonic mean of 15.1."]}, "run_times": {"this_property": ["r²SCAN single point with band energies (10 atoms, 256 k-points, bands at 50 k-points): 25 s on 4 vCPUs (AMD EPYC).", "r²SCAN single point with band energies, 9 runs (10 atoms, 256 k-points): from 15 s (bands at 105 k-points) to 31 s (bands at 825 k-points) on 16 vCPUs (AMD EPYC), summing to 3.5 min.", "BoltzTraP2, band interpolation and Boltzmann transport, 5 runs (10 atoms, 7 bands): from 3 s (50 irreducible k-points) to 18 s (1,650 irreducible k-points) on 4 vCPUs (AMD EPYC), summing to 33 s.", "Together these used 60 vCPU-minutes."]}}